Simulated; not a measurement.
{"material": "Cu(111) on SrSnO₃(001) (orthorhombic perovskite structure)", "family": "metal films on oxides and halides", "design": {"metal": "Cu(111)", "substrate": "SrSnO3(001)"}, "interface": "Cu(111) on SrSnO₃(001) (orthorhombic perovskite structure)", "metal_structure": "fcc", "model": "A clean film on a clean face, at 0 K. It is strained to a common cell with at least six of its atoms to a layer, and never to a smaller one or a multiple of that, even where the two lattices match, so it usually meets the face at many different sites. The work of adhesion is the work to part them, or twice the metal's surface energy if that is less. The contact angle follows from it by the Young–Dupré equation.", "method": "r²SCAN+rVV10 with PAW at 450 eV, in the DFT code. The learned potential PET-MAD searched for the face's reconstruction and the film's placing, and DFT relaxed the lowest that it found, with the ceramic's lower half held and the film's outer layers rigid. There is no dipole correction. Each material's crystal and surface energy, and an insulator's band edges, were calculated once beforehand, and aren't among this design's timed runs.", "check_against_measurements": {"summary": "The work of adhesion was compared with published wetting, mostly read at second hand (Harding 1970, Ogino 1973, Li 1992, Gladkikh 2015, and others). Nearly all is of liquid drops, whose works were divided by 0.78, the median ratio of the liquids' measured tensions to the calculated surface energies. On 46 pairs, changes were 0.73 J/m² off, against 0.84 for predicting none, but changes of substrate alone were no better than predicting none, and Fe, Co and Ni on silica came out about 1 J/m² too low. So the least change is supported only for a change of metal. A single contact angle, fitted to all pairs, does better, at 0.60. Pairs that reacted in the laboratory were left out, though some are allowed here, such as Ti on MgO. The angle was not scored, and the height and the barrier are unchecked. Three pairs that were found later, on Y₂O₃ and BaTiO₃, were missed by 0.4 to 0.6 J/m², and leave those figures nearly as they are. Only 16 of the listed crystals were compared, so the rest are unchecked, as are films of Sb, Bi and compounds.", "properties": {"work of adhesion": {"bar": "missed, with an error in a change of 0.73 J/m² where at most 0.45 was allowed, and 73% of signs right where 80% were needed", "least_change_taken_as_resolved": "0.8 J/m²"}}, "failed": {"a work of adhesion's change between two substrates": "an error in a change of 0.68 J/m², against a bar of 0.45 and 0.60 for predicting no change"}}, "warnings": ["A barrier below about 1 eV may be no barrier at all, since r²SCAN's Fermi level stops near its own conduction edge, which lies up to 0.8 eV below HSE06's."], "work_of_adhesion_J_per_m2": 1.52, "work_to_part_J_per_m2": 1.52, "work_to_part_before_sides_relax_J_per_m2": 2.8, "work_to_part_by_PET_MAD_J_per_m2": 1.32, "given_back_as_sides_relax_J_per_m2": {"film": 0.05, "ceramic": 1.22}, "contact_angle_degrees": 100, "metal_surface_energy_J_per_m2": 1.85, "ceramic_surface_energy_mean_of_both_faces_J_per_m2": 1.62, "first_layer_above_highest_ceramic_atom_angstrom": 1.32, "first_layer_to_nearest_ceramic_atom": {"Cu–O": {"least_angstrom": 1.94, "mean_angstrom": 2.34, "film_atoms": 24, "film_atoms_near_the_least": 17, "near_means_within_angstrom": 0.35}, "Cu–Sr": {"least_angstrom": 2.99, "mean_angstrom": 3.49, "film_atoms": 24, "film_atoms_near_the_least": 9, "near_means_within_angstrom": 0.35}, "Cu–Sn": {"least_angstrom": 2.62, "mean_angstrom": 3.28, "film_atoms": 24, "film_atoms_near_the_least": 6, "near_means_within_angstrom": 0.35}}, "in_the_top_angstrom_of_a_cell_of_the_bare_face": "3 O and 2 Sr", "area_angstrom2": 138.3, "film_principal_strains": [0.0678, -0.0175], "angle_as_laid_between_film_shortest_in_plane_bond_and_face_shortest_repeat_degrees": 32.1, "k_mesh": [3, 2, 1], "electron_barrier_with_HSE06_edges_eV": 0.28, "ceramic_HSE06_gap_on_its_mesh_eV": 3.64, "barrier_range_over_the_middle_atoms_eV": 0.41, "barrier_definition": "The bulk's HSE06 conduction edge, lined up on the electrostatic potential at the slab's middle atoms, less the slab's r²SCAN+rVV10 Fermi level. The range is the span of those atoms' line-ups. That span is between single sites of a thin, relaxed slab, and isn't the mean's error. In 173 test designs the innermost atoms alone moved the mean by at most about 0.25 eV.", "bulk_HSE06_and_r2SCAN_edges_seconds_on_16_CPUs": 79, "crystals": ["SrSnO₃ is indexed in Pnma, with a = 5.713 Å, b = 8.066 Å, c = 5.703 Å, as DFT relaxed it. It started from the Crystallography Open Database's entry 9014162, which PET-MAD relaxed first."], "structure_relaxed_by_PET_MAD": {"cell_angstrom": [[0.0, 8.066, 0.0], [-17.14, 0.0, 0.0], [0.0, 0.0, 29.455]], "elements": ["O", "O", "O", "O", "O", "O", "O", "O", "O", "Sr", "Sr", "Sr", "Sn", "Sn", "Sn", "Sn", "Sn", "Sn", "Sr", "Sr", "Sr", "O", "O", "O", "O", "O", "O", "O", "O", "O", "O", "O", "O", "O", "O", "O", "O", "O", "O", "Sr", "Sr", "Sr", "Sn", "Sn", "Sn", "Sn", "Sn", "Sn", "Sr", "Sr", "Sr", "O", "O", "O", "O", "O", "O", "O", "O", "O", "O", "O", "O", "O", "O", "O", "O", "O", "O", "Sr", "Sr", "Sr", "Sn", "Sn", "Sn", "Sn", "Sn", "Sn", "Sr", "Sr", "Sr", "O", "O", "O", "O", "O", "O", "O", "O", "O", "O", "O", "O", "O", "O", "O", "O", "O", "O", "Sr", "Sr", "Sr", "Sn", "Sn", "Sn", "Sn", "Sn", "Sn", "Sr", "Sr", "Sr", "O", "O", "O", "O", "O", "O", "O", "O", "O", "Cu", "Cu", "Cu", "Cu", "Cu", "Cu", "Cu", "Cu", "Cu", "Cu", "Cu", "Cu", "Cu", "Cu", "Cu", "Cu", "Cu", "Cu", "Cu", "Cu", "Cu", "Cu", "Cu", "Cu", "Cu", "Cu", "Cu", "Cu", "Cu", "Cu", "Cu", "Cu", "Cu", "Cu", "Cu", "Cu", "Cu", "Cu", "Cu", "Cu", "Cu", "Cu", "Cu", "Cu", "Cu", "Cu", "Cu", "Cu", "Cu", "Cu", "Cu", "Cu", "Cu", "Cu", "Cu", "Cu", "Cu", "Cu", "Cu", "Cu", "Cu", "Cu", "Cu", "Cu", "Cu", "Cu", "Cu", "Cu", "Cu", "Cu", "Cu", "Cu", "Cu", "Cu", "Cu", "Cu", "Cu", "Cu", "Cu", "Cu", "Cu", "Cu", "Cu", "Cu", "Cu", "Cu", "Cu", "Cu", "Cu", "Cu", "Cu", "Cu", "Cu", "Cu", "Cu", "Cu"], "positions_angstrom": [[-6.842, 3.951, 5.5], [-1.129, 3.951, 5.5], [-12.555, 3.951, 5.5], [-6.843, 0.073, 5.5], [-1.13, 0.073, 5.5], [-12.556, 0.073, 5.5], [-8.841, 6.045, 6.09], [-3.128, 6.045, 6.09], [-14.554, 6.045, 6.09], [-11.399, 2.012, 6.402], [-5.686, 2.012, 6.402], [-17.112, 2.012, 6.402], [-8.445, 8.012, 6.592], [-2.732, 8.012, 6.592], [-14.158, 8.012, 6.592], [-8.444, 4.078, 6.592], [-2.731, 4.078, 6.592], [-14.158, 4.078, 6.592], [-5.724, 6.045, 6.175], [-0.01, 6.045, 6.175], [-11.437, 6.045, 6.175], [-8.826, 2.013, 6.692], [-3.112, 2.013, 6.692], [-14.539, 2.013, 6.692], [-10.228, 4.247, 7.628], [-4.515, 4.247, 7.628], [-15.942, 4.247, 7.628], [-10.229, 7.845, 7.628], [-4.516, 7.845, 7.628], [-15.942, 7.845, 7.628], [-7.436, 4.28, 8.316], [-1.723, 4.28, 8.316], [-13.149, 4.28, 8.316], [-7.436, 7.815, 8.317], [-1.723, 7.815, 8.317], [-13.15, 7.815, 8.317], [-5.821, 2.014, 8.949], [-0.108, 2.014, 8.949], [-11.534, 2.014, 8.949], [-8.746, 6.046, 9.419], [-3.033, 6.046, 9.419], [-14.46, 6.046, 9.419], [-11.408, 0.004, 9.339], [-5.695, 0.004, 9.339], [-17.121, 0.004, 9.339], [-11.408, 4.025, 9.338], [-5.695, 4.025, 9.338], [-17.121, 4.025, 9.338], [-8.438, 2.015, 9.396], [-2.725, 2.015, 9.396], [-14.151, 2.015, 9.396], [-11.299, 6.048, 9.71], [-5.586, 6.048, 9.71], [-17.012, 6.048, 9.71], [-9.81, 3.747, 10.606], [-4.097, 3.747, 10.606], [-15.523, 3.747, 10.606], [-9.81, 0.286, 10.606], [-4.097, 0.286, 10.606], [-15.523, 0.286, 10.606], [-6.914, 3.782, 11.014], [-1.178, 3.82, 11.065], [-12.583, 3.807, 11.085], [-6.879, 0.234, 11.07], [-1.19, 0.239, 11.03], [-12.615, 0.221, 11.033], [-8.536, 6.056, 11.917], [-2.873, 6.07, 11.91], [-14.244, 6.024, 11.944], [-11.277, 1.987, 12.173], [-5.544, 2.049, 12.155], [-16.991, 1.994, 12.148], [-8.536, 0.011, 12.218], [-2.82, 0.007, 12.241], [-14.251, -0.021, 12.222], [-8.543, 4.038, 12.211], [-2.841, 4.047, 12.226], [-14.254, 4.007, 12.235], [-5.79, 6.072, 12.218], [-0.104, 6.081, 12.223], [-11.517, 6.016, 12.212], [-8.666, 2.026, 12.563], [-2.919, 2.019, 12.552], [-14.315, 2.0, 12.552], [-10.084, 4.253, 13.719], [-4.443, 4.346, 13.505], [-15.887, 4.275, 13.466], [-10.129, 7.729, 13.483], [-4.364, 7.886, 13.715], [-15.762, 7.861, 13.673], [-7.272, 4.386, 13.77], [-1.658, 4.329, 13.928], [-13.044, 4.237, 14.012], [-7.337, 7.902, 13.954], [-1.486, 7.654, 13.798], [-12.946, 7.704, 13.824], [-5.794, 2.122, 14.652], [-0.392, 2.006, 14.626], [-11.57, 1.921, 14.72], [-8.634, 6.064, 14.974], [-3.02, 6.071, 14.993], [-14.434, 6.063, 14.981], [-11.348, 8.028, 15.079], [-5.766, 8.178, 15.254], [-17.233, 8.092, 15.254], [-11.446, 3.968, 15.285], [-5.746, 4.086, 15.106], [-17.123, 3.922, 15.035], [-8.485, 2.084, 14.974], [-2.93, 2.018, 14.977], [-14.166, 1.841, 14.969], [-11.366, 6.123, 15.773], [-5.745, 6.078, 15.605], [0.086, 5.816, 15.734], [-7.383, 3.877, 16.496], [-4.057, 3.888, 16.33], [-15.582, 3.365, 16.282], [-9.631, 0.236, 16.27], [-2.358, -0.007, 16.492], [-13.856, -0.041, 16.6], [-3.863, 5.203, 17.913], [-3.909, 8.043, 17.751], [-6.001, 6.584, 17.718], [-8.159, 5.26, 17.92], [-3.912, 10.686, 17.916], [-6.034, 9.199, 17.797], [-8.171, 7.952, 17.791], [-10.323, 6.563, 17.805], [-12.44, 5.281, 17.857], [-6.024, 11.972, 18.031], [-8.125, 10.653, 17.965], [-10.279, 9.385, 17.856], [-12.383, 8.069, 17.898], [-14.556, 6.694, 17.952], [-16.776, 5.478, 17.754], [-10.306, 11.98, 17.796], [-12.413, 10.76, 17.884], [-14.556, 9.346, 17.971], [-16.703, 8.07, 17.842], [-1.797, 6.686, 17.91], [-14.564, 12.095, 17.83], [-16.696, 10.667, 17.818], [-1.706, 9.39, 17.871], [-1.659, 12.006, 17.904], [-2.318, 5.317, 19.876], [-2.331, 8.015, 19.919], [-4.457, 6.657, 19.801], [-6.598, 5.344, 19.901], [-2.327, 10.679, 19.883], [-4.472, 9.309, 19.844], [-6.622, 7.932, 19.82], [-8.768, 6.634, 19.836], [-10.88, 5.293, 19.856], [-4.489, 12.019, 19.943], [-6.593, 10.602, 19.918], [-8.738, 9.308, 19.879], [-10.896, 7.984, 19.854], [-13.009, 6.645, 19.9], [-15.198, 5.336, 19.839], [-8.766, 12.016, 19.914], [-10.869, 10.668, 19.863], [-13.012, 9.371, 19.909], [-15.21, 8.009, 19.935], [-17.326, 6.665, 19.855], [-13.059, 12.056, 19.872], [-15.172, 10.7, 19.883], [-17.317, 9.382, 19.856], [-17.297, 12.062, 19.848], [-0.778, 5.306, 21.899], [-0.778, 7.995, 21.899], [-2.92, 6.65, 21.899], [-5.063, 5.306, 21.899], [-0.778, 10.683, 21.899], [-2.92, 9.339, 21.899], [-5.063, 7.995, 21.899], [-7.205, 6.65, 21.899], [-9.348, 5.306, 21.899], [-2.92, 12.028, 21.899], [-5.063, 10.683, 21.899], [-7.205, 9.339, 21.899], [-9.348, 7.995, 21.899], [-11.49, 6.65, 21.899], [-13.632, 5.306, 21.899], [-7.205, 12.028, 21.899], [-9.348, 10.683, 21.899], [-11.49, 9.339, 21.899], [-13.632, 7.995, 21.899], [-15.775, 6.65, 21.899], [-11.49, 12.028, 21.899], [-13.632, 10.683, 21.899], [-15.775, 9.339, 21.899], [-15.775, 12.028, 21.899], [-3.634, 5.306, 23.955], [-3.634, 7.995, 23.955], [-5.777, 6.65, 23.955], [-7.919, 5.306, 23.955], [-3.634, 10.683, 23.955], [-5.777, 9.339, 23.955], [-7.919, 7.995, 23.955], [-10.062, 6.65, 23.955], [-12.204, 5.306, 23.955], [-5.777, 12.028, 23.955], [-7.919, 10.683, 23.955], [-10.062, 9.339, 23.955], [-12.204, 7.995, 23.955], [-14.347, 6.65, 23.955], [-16.489, 5.306, 23.955], [-10.062, 12.028, 23.955], [-12.204, 10.683, 23.955], [-14.347, 9.339, 23.955], [-16.489, 7.995, 23.955], [-1.492, 6.65, 23.955], [-14.347, 12.028, 23.955], [-16.489, 10.683, 23.955], [-1.492, 9.339, 23.955], [-1.492, 12.028, 23.955]]}, "structure_relaxed_by_DFT": {"cell_angstrom": [[0.0, 8.066, 0.0], [-17.14, 0.0, 0.0], [0.0, 0.0, 29.455]], "elements": ["O", "O", "O", "O", "O", "O", "O", "O", "O", "Sr", "Sr", "Sr", "Sn", "Sn", "Sn", "Sn", "Sn", "Sn", "Sr", "Sr", "Sr", "O", "O", "O", "O", "O", "O", "O", "O", "O", "O", "O", "O", "O", "O", "O", "O", "O", "O", "Sr", "Sr", "Sr", "Sn", "Sn", "Sn", "Sn", "Sn", "Sn", "Sr", "Sr", "Sr", "O", "O", "O", "O", "O", "O", "O", "O", "O", "O", "O", "O", "O", "O", "O", "O", "O", "O", "Sr", "Sr", "Sr", "Sn", "Sn", "Sn", "Sn", "Sn", "Sn", "Sr", "Sr", "Sr", "O", "O", "O", "O", "O", "O", "O", "O", "O", "O", "O", "O", "O", "O", "O", "O", "O", "O", "Sr", "Sr", "Sr", "Sn", "Sn", "Sn", "Sn", "Sn", "Sn", "Sr", "Sr", "Sr", "O", "O", "O", "O", "O", "O", "O", "O", "O", "Cu", "Cu", "Cu", "Cu", "Cu", "Cu", "Cu", "Cu", "Cu", "Cu", "Cu", "Cu", "Cu", "Cu", "Cu", "Cu", "Cu", "Cu", "Cu", "Cu", "Cu", "Cu", "Cu", "Cu", "Cu", "Cu", "Cu", "Cu", "Cu", "Cu", "Cu", "Cu", "Cu", "Cu", "Cu", "Cu", "Cu", "Cu", "Cu", "Cu", "Cu", "Cu", "Cu", "Cu", "Cu", "Cu", "Cu", "Cu", "Cu", "Cu", "Cu", "Cu", "Cu", "Cu", "Cu", "Cu", "Cu", "Cu", "Cu", "Cu", "Cu", "Cu", "Cu", "Cu", "Cu", "Cu", "Cu", "Cu", "Cu", "Cu", "Cu", "Cu", "Cu", "Cu", "Cu", "Cu", "Cu", "Cu", "Cu", "Cu", "Cu", "Cu", "Cu", "Cu", "Cu", "Cu", "Cu", "Cu", "Cu", "Cu", "Cu", "Cu", "Cu", "Cu", "Cu", "Cu"], "positions_angstrom": [[-6.842, 3.951, 5.5], [-1.129, 3.951, 5.5], [-12.555, 3.951, 5.5], [-6.843, 0.073, 5.5], [-1.13, 0.073, 5.5], [-12.556, 0.073, 5.5], [-8.841, 6.045, 6.09], [-3.128, 6.045, 6.09], [-14.554, 6.045, 6.09], [-11.399, 2.012, 6.402], [-5.686, 2.012, 6.402], [-17.112, 2.012, 6.402], [-8.445, 8.012, 6.592], [-2.732, 8.012, 6.592], [-14.158, 8.012, 6.592], [-8.444, 4.078, 6.592], [-2.731, 4.078, 6.592], [-14.158, 4.078, 6.592], [-5.724, 6.045, 6.175], [-0.01, 6.045, 6.175], [-11.437, 6.045, 6.175], [-8.826, 2.013, 6.692], [-3.112, 2.013, 6.692], [-14.539, 2.013, 6.692], [-10.228, 4.247, 7.628], [-4.515, 4.247, 7.628], [-15.942, 4.247, 7.628], [-10.229, 7.845, 7.628], [-4.516, 7.845, 7.628], [-15.942, 7.845, 7.628], [-7.436, 4.28, 8.316], [-1.723, 4.28, 8.316], [-13.149, 4.28, 8.316], [-7.436, 7.815, 8.317], [-1.723, 7.815, 8.317], [-13.15, 7.815, 8.317], [-5.821, 2.014, 8.949], [-0.108, 2.014, 8.949], [-11.534, 2.014, 8.949], [-8.746, 6.046, 9.419], [-3.033, 6.046, 9.419], [-14.46, 6.046, 9.419], [-11.408, 0.004, 9.339], [-5.695, 0.004, 9.339], [-17.121, 0.004, 9.339], [-11.408, 4.025, 9.338], [-5.695, 4.025, 9.338], [-17.121, 4.025, 9.338], [-8.438, 2.015, 9.396], [-2.725, 2.015, 9.396], [-14.151, 2.015, 9.396], [-11.299, 6.048, 9.71], [-5.586, 6.048, 9.71], [-17.012, 6.048, 9.71], [-9.81, 3.747, 10.606], [-4.097, 3.747, 10.606], [-15.523, 3.747, 10.606], [-9.81, 0.286, 10.606], [-4.097, 0.286, 10.606], [-15.523, 0.286, 10.606], [-6.929, 3.772, 10.983], [-1.188, 3.808, 11.031], [-12.601, 3.81, 11.051], [-6.899, 0.233, 11.04], [-1.201, 0.256, 10.996], [-12.625, 0.214, 11.001], [-8.575, 6.059, 11.888], [-2.888, 6.068, 11.876], [-14.297, 6.014, 11.908], [-11.308, 1.985, 12.207], [-5.551, 2.044, 12.162], [-16.992, 1.992, 12.189], [-8.552, 0.01, 12.222], [-2.81, 0.005, 12.235], [-14.253, -0.034, 12.218], [-8.551, 4.039, 12.206], [-2.835, 4.05, 12.216], [-14.266, 4.006, 12.242], [-5.798, 6.101, 12.258], [-0.081, 6.06, 12.273], [-11.525, 6.003, 12.257], [-8.647, 2.025, 12.539], [-2.906, 2.021, 12.526], [-14.265, 1.993, 12.502], [-10.084, 4.21, 13.67], [-4.452, 4.315, 13.456], [-15.91, 4.206, 13.471], [-10.155, 7.779, 13.468], [-4.36, 7.909, 13.661], [-15.758, 7.892, 13.636], [-7.269, 4.433, 13.716], [-1.656, 4.354, 13.878], [-13.026, 4.272, 13.936], [-7.33, 7.874, 13.902], [-1.47, 7.638, 13.738], [-12.94, 7.648, 13.761], [-5.857, 2.119, 14.604], [-0.4, 2.003, 14.595], [-11.654, 1.912, 14.702], [-8.665, 6.072, 14.97], [-3.035, 6.067, 14.974], [-14.469, 6.034, 14.973], [-11.406, 8.028, 15.094], [-5.763, 8.18, 15.235], [-17.299, 8.086, 15.281], [-11.463, 3.958, 15.274], [-5.766, 4.086, 15.062], [-17.177, 3.923, 15.11], [-8.507, 2.078, 14.966], [-2.931, 2.044, 14.966], [-14.253, 1.83, 14.931], [-11.332, 6.092, 15.662], [-5.714, 6.086, 15.492], [0.118, 5.89, 15.622], [-7.367, 3.903, 16.436], [-4.097, 3.891, 16.28], [-15.483, 3.469, 16.2], [-9.633, 0.219, 16.218], [-2.227, 0.012, 16.362], [-13.714, -0.039, 16.492], [-3.813, 5.218, 17.856], [-3.834, 8.037, 17.683], [-5.952, 6.592, 17.695], [-8.12, 5.287, 17.867], [-3.869, 10.69, 17.867], [-5.976, 9.198, 17.759], [-8.118, 7.953, 17.731], [-10.273, 6.578, 17.77], [-12.385, 5.297, 17.808], [-5.987, 11.983, 17.964], [-8.076, 10.639, 17.909], [-10.239, 9.396, 17.808], [-12.322, 8.058, 17.85], [-14.499, 6.713, 17.89], [-16.708, 5.495, 17.7], [-10.244, 11.991, 17.764], [-12.363, 10.78, 17.825], [-14.483, 9.356, 17.905], [-16.633, 8.093, 17.812], [-1.742, 6.681, 17.851], [-14.498, 12.105, 17.785], [-16.642, 10.691, 17.741], [-1.677, 9.419, 17.842], [-1.595, 12.025, 17.778], [-2.281, 5.31, 19.806], [-2.29, 8.025, 19.837], [-4.418, 6.67, 19.747], [-6.564, 5.351, 19.835], [-2.294, 10.718, 19.818], [-4.425, 9.312, 19.788], [-6.598, 7.947, 19.782], [-8.734, 6.644, 19.79], [-10.85, 5.298, 19.805], [-4.455, 12.028, 19.873], [-6.554, 10.607, 19.85], [-8.707, 9.311, 19.821], [-10.865, 7.988, 19.806], [-12.982, 6.651, 19.837], [-15.169, 5.346, 19.78], [-8.729, 12.016, 19.846], [-10.841, 10.677, 19.812], [-12.981, 9.376, 19.842], [-15.164, 8.022, 19.868], [-17.294, 6.68, 19.798], [-13.029, 12.058, 19.816], [-15.145, 10.702, 19.811], [-17.284, 9.391, 19.804], [-17.26, 12.069, 19.781], [-0.765, 5.312, 21.835], [-0.765, 8.0, 21.835], [-2.907, 6.656, 21.835], [-5.05, 5.312, 21.835], [-0.765, 10.689, 21.835], [-2.907, 9.345, 21.835], [-5.05, 8.0, 21.835], [-7.192, 6.656, 21.835], [-9.334, 5.312, 21.835], [-2.907, 12.033, 21.835], [-5.05, 10.689, 21.835], [-7.192, 9.345, 21.835], [-9.334, 8.0, 21.835], [-11.477, 6.656, 21.835], [-13.619, 5.312, 21.835], [-7.192, 12.033, 21.835], [-9.334, 10.689, 21.835], [-11.477, 9.345, 21.835], [-13.619, 8.0, 21.835], [-15.762, 6.656, 21.835], [-11.477, 12.033, 21.835], [-13.619, 10.689, 21.835], [-15.762, 9.345, 21.835], [-15.762, 12.033, 21.835], [-3.621, 5.312, 23.891], [-3.621, 8.0, 23.891], [-5.764, 6.656, 23.891], [-7.906, 5.312, 23.891], [-3.621, 10.689, 23.891], [-5.764, 9.345, 23.891], [-7.906, 8.0, 23.891], [-10.049, 6.656, 23.891], [-12.191, 5.312, 23.891], [-5.764, 12.033, 23.891], [-7.906, 10.689, 23.891], [-10.049, 9.345, 23.891], [-12.191, 8.0, 23.891], [-14.334, 6.656, 23.891], [-16.476, 5.312, 23.891], [-10.049, 12.033, 23.891], [-12.191, 10.689, 23.891], [-14.334, 9.345, 23.891], [-16.476, 8.0, 23.891], [-1.479, 6.656, 23.891], [-14.334, 12.033, 23.891], [-16.476, 10.689, 23.891], [-1.479, 9.345, 23.891], [-1.479, 12.033, 23.891]]}, "notes_on_the_results": {"warnings": ["The ceramic's top, from which the height is taken, is at its highest O, and 0.39 Å above the bare face's. Of the atoms in its outer 1 Å, 7 of 9 O have risen by 0.10 to 0.39 Å, 4 of 4 Sn have risen by 0.10 to 0.27 Å and 6 of 6 Sr have sunk by 0.23 to 0.47 Å. The rest have kept their heights within 0.1 Å.", "Relaxed from where they part, the two sides would give 1.79 J/m². The work to part is less, since a side lies lower when it's relaxed as it was first made."]}, "run_times": ["search of a film's placings with PET-MAD (216 atoms): 386 s on 16 vCPUs (AMD EPYC).", "r²SCAN+rVV10 relaxation of a slab, 5 runs (96 to 216 atoms): 82 to 1,683 s each on 16 vCPUs (AMD EPYC, Intel Xeon).", "r²SCAN+rVV10 levels of a slab (216 atoms): 363 s on 16 vCPUs (Intel Xeon)."]}